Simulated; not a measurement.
{"formula": "BaSrAg2O4", "space_group": "I4/mmm", "property": "plasma frequency and Fermi velocity", "method": {"name": "r²SCAN", "program": "The DFT code and BoltzTraP2 26.3.1", "known_error": "In our tests on 28 metals, its plasma frequencies missed the measured ones by 13% in the median and were mostly too high, most of all in the magnets Fe and FeSn, at 1.7 and 2.6 times the measured."}, "notes": ["BoltzTraP2 interpolated the bands from 405 irreducible k-points. The sums over the Fermi surface are at 300 K, without spin–orbit coupling. The plasma frequency is Drude's, unscreened. All electrons are taken to have one mean free path λ, which isn't calculated. Correlations that make electrons heavier are left out."], "caution": "The crystal's structure or ground state is in some doubt; see the notes after the results.", "values": {"plasma_frequency_eV": 4.28, "rms_fermi_velocity_1e5_m_per_s": 8.69, "resistivity_times_mean_free_path_1e-16_ohm_m2": 23.8, "lowest_plasma_frequency_eV": 0.55, "highest_plasma_frequency_eV": 5.22, "resistivity_times_mean_free_path_along_best_axis_1e-16_ohm_m2": 15.9, "resistivity_times_mean_free_path_along_worst_axis_1e-16_ohm_m2": null}, "structure": {"cell": {"a": 5.997, "c": 7.05}, "sites": [["Ag", "4d", 0, 0.5, 0.25], ["Ba", "2a", 0, 0, 0], ["Sr", "2b", 0, 0, 0.5], ["O", "8f", 0.25, 0.25, 0.25]], "relaxed_in": "r²SCAN", "starting_structure": "a calculated one, made by putting other elements into a structure from the Materials Project or the Crystallography Open Database and relaxing it with the learned potential PET-OMat"}, "ground_state": {"method": "r²SCAN", "program": "dft", "energy_above_hull_meV_per_atom": 17, "magnetic_order": "none"}, "notes_on_the_results": {"notes": ["The plasma frequency is 5.22 eV in the ab plane and 0.55 along c, with a root mean square of 4.28. On their own k-mesh, these sums have 0.15 states per eV and atom at the Fermi level.", "The resistivity times λ is 15.9 × 10⁻¹⁶ Ω m² in the ab plane and 1300 along c, with a harmonic mean of 23.8. A product of over 999 isn't given as a value, since it is only rough, and the k-mesh's noise can make it far too low.", "The remaining notes are on the crystal's structure and ground state.", "By the formula's charges, there are holes on its Ag or its anions, which r²SCAN may spread too far. So the real crystal may have moments or a gap, as most other salts with such holes do in our calculations."]}, "run_times": {"this_property": ["r²SCAN single point with band energies, 2 runs (8 atoms, 7×7×7 k-mesh): 12 s (bands at 66 k-points) and 17 s (bands at 163 k-points) on 4 vCPUs (AMD EPYC).", "r²SCAN single point with band energies, 3 runs (8 atoms, 7×7×7 k-mesh): from 9 s (bands at 405 k-points) to 11 s (bands at 320 k-points) on 16 vCPUs (AMD EPYC), summing to 31 s.", "BoltzTraP2, band interpolation and Boltzmann transport, 3 runs (8 atoms, 2 bands): from 7 s (163 irreducible k-points) to 8 s (66 irreducible k-points) on 4 vCPUs (Intel Xeon), summing to 22 s.", "Together these used 12 vCPU-minutes."]}}